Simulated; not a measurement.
{"formula": "HfZrRu2", "space_group": "P4/mmm", "property": "orbital make-up of the electronic states", "method": {"name": "r²SCAN, with Löwdin's projections of the states", "program": "our DFT code", "known_error": "In our tests on 61 crystals, our DFT code and VASP agreed within 0.05 eV on a centre and 1 point on a share nine times in ten, but another choice of orbitals often changes a share by 10 to 60% of itself, and typically moves a centre by 0.1 eV, or by 0.3 for an early metal's d and 0.7 for a metal's p."}, "notes": ["Our DFT code projects the states on free atoms' orbitals, made orthogonal by Löwdin's method, and our own script averages over energy, so counts and shares are approximate.", "A shell's centre is the mean energy of the middle 80% of its filled states, over all its element's atoms, and its marks are the means around their 10% and 90% points. Its count includes its share of the bonds, so a formally empty shell has one too.", "Energies are from the Fermi level, and states are counted down to −12 eV, or −17 for Hf 5d and Zr 4d. A shell may have gaps between its marks, so its centre is a mean and needn't be a level. Weight in a distant band can pull a mark far out, and the centre too.", "Densities of states are of both spins, and are converged to about 5%, except beside narrow peaks and in dips. Those at the Fermi level are averaged over about 0.1 eV, so beside a steep edge they take in its tail.", "The rest of the states lies in shells that aren't named, such as most elements' outer s, or in no orbital, as between the atoms. Most metals' empty p shells aren't projected on, so their neighbours' counts and shares take in part of that weight.", "These states are calculated without spin–orbit coupling, which would split Hf 5d."], "values": {"filled_shells": {"Hf 5d": {"electrons_per_atom": 2.8, "centre_eV": -3.02, "lower_mark_eV": -4.6, "upper_mark_eV": -1.2}, "Zr 4d": {"electrons_per_atom": 2.9, "centre_eV": -3.07, "lower_mark_eV": -4.7, "upper_mark_eV": -1.2}, "Ru 4d": {"electrons_per_atom": 7.4, "centre_eV": -2.87, "lower_mark_eV": -4.4, "upper_mark_eV": -1.6}}, "states_at_the_fermi_level_per_eV_per_atom": 0.2, "mean_states_per_eV_per_atom_in_ranges_from_the_fermi_level": {"−1.5 to 0 eV": 0.42, "−0.3 to 0 eV": 0.21, "0 to 0.3 eV": 0.24, "0 to 1.5 eV": 0.88}, "shares_at_the_fermi_level_percent": {"Ru 4d": 31, "Zr 4d": 26, "Hf 5d": 23, "the rest": 20}, "states_at_the_fermi_level_per_eV_per_atom_of_its_element": {"Hf 5d": 0.19, "Zr 4d": 0.21, "Ru 4d": 0.13}}, "structure": {"cell": {"a": 4.589, "c": 3.244}, "sites": [["Hf", "1a", 0, 0, 0], ["Zr", "1c", 0.5, 0.5, 0], ["Ru", "2e", 0, 0.5, 0.5]], "relaxed_in": "r²SCAN", "starting_structure": "a calculated one from the Alexandria database"}, "ground_state": {"method": "r²SCAN", "program": "our DFT code", "energy_above_hull_meV_per_atom": 2, "magnetic_order": "none"}, "notes_on_the_results": {"notes": ["Within 1.5 eV of the Fermi level the density of states, per eV and atom and averaged over about 0.1 eV, is highest (1.38) at +1.10 eV. Within 1.5 eV of the Fermi level it is lowest (0.19) at +0.05 eV."]}, "run_times": {"this_property": ["Our DFT code, r²SCAN single point with density of states (4 atoms, 704 k-points, 3,920-point k-mesh for the density of states): 29 s on 4 vCPUs (AMD EPYC)."]}}